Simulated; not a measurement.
{"formula": "Ca2HfZrO6", "space_group": "P2_1/c", "property": "point defect", "of": {"defect": "La on Ca's site"}, "method": {"name": "HSE06 supercell at one k-point, with the atoms held where r²SCAN left them after a search in PBEsol, and corrected for its size", "program": "VASP 6.6.1, with our DFT code for the band gap and the permittivities, and pydefect 0.10.1 for the correction"}, "notes": ["Charges from +1 to −1 were calculated, in a supercell of 80 atoms whose images lie 11.1 Å apart. There, at one mean-value k-point, away from Γ, VASP relaxed eleven defect structures with PBEsol, and then, with r²SCAN, the best at each charge that the defect held. A relaxation stops, often at its first step in the second functional, once it is predicted to gain under 4 meV more in the first or 8 meV in the second, and that gain is counted. One that runs out of steps may have up to 50 meV left. The size correction (after Kumagai and Oba) uses a static permittivity of 27 to 45 by axis.", "Only the nearest neighbours are listed, so longer bonds may be left out.", "The remaining notes are on the crystal's structure and ground state.", "The gap in r²SCAN is typically 20 to 30% too narrow, by our tests."], "caution": "Some of these results are doubtful; see the notes after them.", "structure": {"cell": {"a": 5.567, "b": 5.753, "c": 9.737, "beta": 124.85}, "sites": [["Ca", "4e", 0.2367, 0.051, 0.7501], ["Hf", "2a", 0, 0, 0], ["Zr", "2d", 0.5, 0, 0.5], ["O", "4e", 0.1407, 0.2016, 0.4436], ["O", "4e", 0.2449, 0.6998, 0.444], ["O", "4e", 0.3549, 0.0401, 0.2489]], "relaxed_in": "r²SCAN", "starting_structure": "a calculated one from the Alexandria database"}, "values": {"host_band_gap_eV": 5.86, "stable_charges": [1, 0], "further_charges_may_be_stable": true, "transition_levels": [{"charges": "+1/0", "above_valence_band_eV": null, "below_conduction_band_eV": null}]}, "ground_state": {"method": "r²SCAN", "program": "our DFT code", "energy_above_hull_meV_per_atom": 0, "magnetic_order": "none"}, "notes_on_the_results": {"notes": ["VASP then ran HSE06 on three of the defect's structures and on the perfect cell, with the atoms held. Those are the states that were stable in r²SCAN or might become so, with any other spin that lay lowest in PBEsol but that neither of the two could hold, and the hybrid hasn't tested any other charge. The valence-band top is the perfect cell's highest level, moved by r²SCAN's step from its k-point to the true top, and the gap of 5.9 eV is HSE06's by our DFT code. These values leave out spin–orbit coupling, which narrows the ground state's gap by 0.03 eV.", "As the Fermi level rises through the gap, the defect's charge goes from +1 to 0. (+1/0) isn't settled: at a charge of 0, the study in r²SCAN, with self-interaction taken out, traps its electron, and the hybrid binds it less than that study does, and by under 0.6 eV if at all, on a structure from that study. It isn't known whether the defect can turn negative.", "Counting from the valence-band top, the study from r²SCAN's energies, in the same gap, has (+1/0) at 5.30 eV. That study's energy at a charge of 0 isn't plain r²SCAN's, whose self-interaction tends to spread a carrier. The trapped electron's energy is taken from its orbital, as calculated in the same structure without that carrier.", "At a charge of +1, it has 8 O at 2.37 to 2.78 Å, where Ca had 8 O at 2.33 to 2.85 Å.", "With self-interaction taken out, the study in r²SCAN traps an electron 0.56 eV from the conduction-band bottom, at a charge of 0. Methods can differ by half an eV or more on such a carrier, even on one structure.", "Where La has a partly filled d or f shell, its levels are less sure, since its structures and spins come from semilocal functionals, and a hybrid too can misplace such a shell. At a charge of −1 the extra electrons spread widely from each of the search's usual starting structures that settled in PBEsol, whose conduction band lies too low. So four distorted starting structures were relaxed again at a k-point where that band lies 0.20 eV higher. The lowest structure that kept those electrons localised was relaxed in r²SCAN at the usual k-point, and kept them there too.", "These further numbers aren't settled. A state at a charge of 0 isn't counted, since a carrier is bound less than in r²SCAN with its self-interaction taken out. If it is counted, then by HSE06's own states, at +1, 0 and −1, (+1/0) lies 0.10 eV below the conduction-band bottom.", "No starting structure put a second electron into the first one's distortion, so a state with two may lie lower than any here, which would deepen its level or add one.", "HSE06 often makes so wide a gap too narrow, by a few tenths of an eV or, in the widest, by over 2 eV, so levels may lie further from one edge or both than is given, and one just inside the true gap may be missed."], "on_the_method": {"known_error": "Twenty donors' levels were 0.13 eV from measured ones on average, but the eight deeper than 0.1 eV were 0.3 off and the worst 1.2."}}, "run_times": {"this_property": ["Our DFT code, r²SCAN single point (20 atoms, 36 k-points): 16 s on 4 vCPUs (Intel Xeon).", "Our DFT code, HSE06 single point with band energies (20 atoms, 24 k-points, bands at 3 k-points): 71 s on 16 vCPUs (AMD EPYC).", "Our DFT code, r²SCAN single point with band energies (20 atoms, 72 k-points, bands at 4 k-points): 28 s on 4 vCPUs (Intel Xeon).", "Our DFT code, r²SCAN DFPT Γ-point phonons, permittivity and Born charges with their ground state (20 atoms, 36 k-points, further k-points of its own for the field's response): 61 s on 16 vCPUs (AMD EPYC).", "pydefect, finite-size charge corrections, 19 runs: 1 to 3 s each on 4 vCPUs (AMD EPYC), summing to 41 s.", "Its runs, timed or not, include those on the perfect crystal, and the semilocal search for the defect's structures."]}}